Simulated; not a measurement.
{"title": "The residual resistivity of RhAl (CsCl type) with Rh on sites of Al, 2.8 for each 100 of all its sites, which is 6% of its Al sites", "composition, at.%": {"Rh": 52.8, "Al": 47.2}, "the perfect crystal": "RhAl (CsCl type), Pm-3m (221)", "series": ["The residual resistivity of RhAl (CsCl type) with Rh on sites of Al", "The residual resistivity of RhAl (CsCl type) with defects, about 3 for each 100 of all the crystal's sites", "The residual resistivity of aluminides with the other element on sites of Al, about 3 for each 100 of all the crystal's sites"], "method": "The Kubo–Greenwood formula, summed by our own script on the levels and velocities of plane-wave PAW DFT in VASP 6.6.1, in r²SCAN, PBEsol and LDA, all on structures that PBEsol relaxed at 400 eV on 2×2×2 k-points. Each method has one self-consistent run on each cell, on 8 other inequivalent k-points, at 400 eV, with a Gaussian smearing of 0.1 eV and the PBE PAW datasets Al and Rh. The runs have no spin, and no moments were tried. A periodic cell conducts perfectly by itself, so each one's conductivity, as a mean over directions, was summed with an added scattering rate η of 0.1 to 0.5 eV (a Lorentzian's half width), and fitted to 1/(ρ + aη) + cη. The result is the cells' mean ρ, and the extrapolation is our own. The atoms are at rest, so it leaves out phonons, as well as grain boundaries, surfaces, spin–orbit coupling and localisation beyond the cell.", "structures found by": "Three supercells of different shapes each had 106 Rh and 106 Al sites. In each, 6 random Al atoms were replaced by Rh. Each cell was shaken and relaxed on the learned potential PET-MAD, and PBEsol then relaxed its atoms and its cell. The disorder is frozen in, and wasn't annealed. We didn't calculate whether the crystal would hold so much, or would hold it in this form, so a real film may instead have other defects, clusters or a second phase.", "our tests": "We compared about 680 of our results with about 3 defects for each 100 sites, in PBEsol, with the dilute limit by another method and program, which they needn't match exactly. In hosts with ample carriers, about 530 defects with no spin gave a median of 0.99 times that limit, with four fifths between 0.78 and 1.22 times, and all between 0.3 and 2.5. Another 70 weak scatterers, whose limit is under 5 µΩ·cm, gave 0.8 to 2.3 times, and 34 that were run with spin 0.2 to 1.9. In semimetals and other hosts with few carriers, 46 gave 0.1 to 3.3 times. That leaves out the cases that we call unresolved and ten whose guests lay in another place, and no larger amount was compared. The functionals share these errors, so their spread is no bound on them.", "lab check": "This method narrowly passed its lab check on crystals. r²SCAN (or PBEsol, for three with moments) was off by a factor of 1.32 on average, where our limit for passing is 1.35, against the measured residual resistivities of 21 crystals with 2 to 26% of vacancies or solutes. It gave 0.6 to 1.3 times the measured value, but 3.5 times for one nitride whose perfect crystal is unstable. It put in the right order all ten pairs that differ only in amount, and whose measured values differ by over 20%. None had interstitials or exchanged atoms, and none was of NiAl, TiN, Ru, Mo, Rh or Ir.", "doubts": ["Some of these results are doubtful; see the notes after them."], "results": {"r²SCAN": {"the residual resistivity, in µΩ·cm": 122, "the same from each cell alone, µΩ·cm": [126, 120, 121], "the same from η of 0.2 to 0.6 eV, µΩ·cm": 147, "the same for the perfect crystal, which should give zero, µΩ·cm": 0.7, "states at the Fermi level, per eV and atom": 0.29, "the perfect crystal's states there": 0.23}, "PBEsol": {"the residual resistivity, in µΩ·cm": 119, "the same from each cell alone, µΩ·cm": [124, 115, 117], "the same from η of 0.2 to 0.6 eV, µΩ·cm": 142, "the same for the perfect crystal, which should give zero, µΩ·cm": 0.7, "states at the Fermi level, per eV and atom": 0.3, "the perfect crystal's states there": 0.25}, "LDA": {"the residual resistivity, in µΩ·cm": 117, "the same from each cell alone, µΩ·cm": [123, 114, 115], "the same from η of 0.2 to 0.6 eV, µΩ·cm": 140, "the same for the perfect crystal, which should give zero, µΩ·cm": 0.7, "states at the Fermi level, per eV and atom": 0.3, "the perfect crystal's states there": 0.25}}, "the methods' range, as % of their mean": 4, "the resistivity over the number of defects for each 100 of all the sites, µΩ·cm": {"r²SCAN": 43, "PBEsol": 42, "LDA": 41}, "the relaxed cells, in PBEsol": {"density, g/cm³": 8.44, "the perfect crystal's density, g/cm³": 8.22, "swelling over the perfect crystal with as many sites, % by volume (unsure by 0.5 points or more)": 0.7, "the largest principal strain of any cell against the perfect crystal, at equal volumes, % (unsure by up to 2 points)": 0.4, "rms move of the atoms from their sites, Å": 0.05, "shortest and typical distance from an atom of the first element to the nearest of the second, Å": {"Al–Al": [2.93, 2.96], "Al–Rh": [2.45, 2.55], "Rh–Rh": [2.56, 2.93]}}, "the first cell": {"vectors, Å": [[0.0, -11.913, 5.958], [2.981, -5.956, -11.916], [14.893, 2.976, 2.977]], "atoms, Å": [["Al", 4.42, -10.41, -7.49], ["Al", 4.47, -16.38, -4.47], ["Al", 4.47, -13.41, -4.47], ["Al", 4.48, -13.4, -1.49], ["Al", 4.49, -10.45, -4.45], ["Al", 4.44, -10.43, -1.47], ["Al", 4.46, -10.42, 1.49], ["Al", 4.52, -10.43, 4.47], ["Al", 4.57, -7.45, -4.57], ["Al", 4.46, -7.44, -1.48], ["Al", 4.46, -7.44, 1.48], ["Al", 4.46, -7.45, 4.47], ["Al", 4.47, -4.5, -7.46], ["Al", 4.41, -4.44, -4.46], ["Al", 4.47, -4.47, -1.49], ["Al", 4.49, -4.48, 1.48], ["Al", 7.48, -10.45, -7.42], ["Al", 4.47, -13.39, 1.48], ["Al", 4.47, -1.48, -1.48], ["Al", 4.45, -1.51, 1.49], ["Al", 7.44, -16.37, -4.47], ["Al", 7.44, -13.32, -4.47], ["Al", 7.45, -13.39, -1.49], ["Al", 7.45, -10.41, -1.55], ["Al", 7.45, -10.41, 1.55], ["Al", 7.34, -7.45, -7.36], ["Al", 7.44, -7.46, -1.56], ["Al", 7.45, -7.45, 1.48], ["Al", 7.45, -7.51, 4.47], ["Al", 10.43, -13.4, -4.47], ["Al", 7.52, -4.45, -7.45], ["Al", 7.46, -4.49, -4.44], ["Al", 7.45, -4.46, -1.5], ["Al", 7.45, -4.47, 1.49], ["Al", 7.47, -4.48, 4.44], ["Al", 7.44, -13.39, 1.49], ["Al", 7.45, -1.43, -1.5], ["Al", 7.44, -1.5, 1.49], ["Al", 10.44, -7.37, -7.46], ["Al", 10.42, -4.47, -10.42], ["Al", 10.43, -13.47, -1.49], ["Al", 10.37, -10.41, -4.48], ["Al", 10.44, -10.44, -1.47], ["Al", 10.43, -10.42, 1.49], ["Al", 10.37, -10.43, 4.47], ["Al", 10.38, -7.46, -4.47], ["Al", 10.44, -7.43, -1.47], ["Al", 10.43, -7.44, 1.48], ["Al", 10.43, -7.44, 4.47], ["Al", 13.42, -13.39, -4.47], ["Al", 10.42, -4.46, -4.53], ["Al", 10.42, -4.47, -1.5], ["Al", 10.42, -4.47, 1.48], ["Al", 10.42, -4.47, 4.47], ["Al", 10.43, -1.49, -4.47], ["Al", 10.43, -1.49, -1.49], ["Al", 10.44, -1.5, 1.48], ["Al", 13.41, -7.45, -7.44], ["Al", 10.44, 1.48, 1.49], ["Al", 13.41, -13.4, -1.49], ["Al", 13.4, -10.42, -4.47], ["Al", 13.41, -10.43, -1.5], ["Al", 13.4, -10.42, 1.49], ["Al", 13.4, -10.42, 4.46], ["Al", 13.41, -7.46, -4.46], ["Al", 13.41, -7.44, -1.5], ["Al", 13.41, -7.45, 1.49], ["Al", 13.41, -7.45, 4.47], ["Al", 13.41, -7.46, 7.45], ["Al", 13.34, -4.47, -7.44], ["Al", 13.41, -4.48, -4.47], ["Al", 13.4, -4.47, -1.49], ["Al", 13.4, -4.47, 1.49], ["Al", 13.41, -4.47, 4.46], ["Al", 16.39, -10.43, -4.47], ["Al", 13.41, -1.49, -4.46], ["Al", 13.47, -1.49, -1.49], ["Al", 13.4, -1.48, 1.49], ["Al", 13.41, -1.49, 4.46], ["Al", 13.4, 1.5, 1.5], ["Al", 16.38, -4.47, -7.45], ["Al", 16.38, -13.4, -1.49], ["Al", 16.39, -10.43, -1.49], ["Al", 16.38, -10.42, 1.48], ["Al", 1.49, -13.46, 1.49], ["Al", 16.38, -7.45, -4.47], ["Al", 16.38, -7.45, -1.49], ["Al", 1.48, -10.42, -1.5], ["Al", 1.49, -10.43, 1.5], ["Al", 1.49, -10.43, 4.47], ["Al", 16.45, -4.48, -4.47], ["Al", 16.38, -4.42, -1.49], ["Al", 1.49, -7.45, -1.49], ["Al", 1.49, -7.45, 1.49], ["Al", 4.47, -13.4, -7.45], ["Al", 16.38, -1.49, -4.41], ["Al", 1.49, -4.47, -1.57], ["Al", 1.49, -4.47, 1.48], ["Al", 1.49, -1.48, -1.48], ["Al", 4.48, -7.45, -10.35], ["Rh", 14.89, -3.0, 5.95], ["Rh", 0.0, 0.0, 0.0], ["Rh", 2.98, -14.9, -5.96], ["Rh", 2.98, -14.88, -2.99], ["Rh", 2.97, -11.93, -5.96], ["Rh", 2.96, -11.92, -2.98], ["Rh", 2.96, -11.9, 0.0], ["Rh", 2.97, -11.9, 2.98], ["Rh", 2.95, -8.96, -8.97], ["Rh", 4.51, -7.45, -7.42], ["Rh", 2.93, -8.97, -5.92], ["Rh", 2.94, -8.94, -2.97], ["Rh", 2.97, -8.93, 0.01], ["Rh", 2.97, -8.94, 2.98], ["Rh", 2.94, -5.92, -8.97], ["Rh", 2.98, -5.96, -5.96], ["Rh", 3.02, -6.0, -2.96], ["Rh", 2.97, -5.96, 0.0], ["Rh", 2.98, -5.97, 2.97], ["Rh", 3.01, -2.94, -6.0], ["Rh", 3.01, -2.94, -2.95], ["Rh", 2.98, -2.98, -0.01], ["Rh", 2.97, 0.0, -0.01], ["Rh", 5.95, -14.9, -5.96], ["Rh", 5.96, -14.88, -2.98], ["Rh", 5.93, -11.95, -5.98], ["Rh", 7.48, -10.32, -4.46], ["Rh", 5.94, -11.93, -2.96], ["Rh", 5.97, -11.89, 0.0], ["Rh", 5.92, -11.94, 2.94], ["Rh", 7.44, -10.42, 4.48], ["Rh", 6.0, -9.0, -8.99], ["Rh", 5.88, -9.09, -6.04], ["Rh", 7.41, -7.6, -4.51], ["Rh", 5.84, -8.96, -2.89], ["Rh", 5.96, -8.93, 0.01], ["Rh", 5.92, -8.9, 2.95], ["Rh", 5.92, -8.92, 5.99], ["Rh", 5.98, -5.92, -8.97], ["Rh", 5.98, -5.8, -5.94], ["Rh", 5.95, -5.93, -2.96], ["Rh", 5.97, -5.96, 0.0], ["Rh", 5.96, -5.96, 2.97], ["Rh", 5.96, -2.93, -5.96], ["Rh", 5.96, -2.97, -2.97], ["Rh", 5.97, -2.99, -0.01], ["Rh", 5.97, -2.98, 2.96], ["Rh", 5.93, -0.03, 0.03], ["Rh", 8.91, -14.87, -3.02], ["Rh", 8.98, -11.93, -5.99], ["Rh", 8.99, -11.94, -2.94], ["Rh", 8.93, -11.9, 0.0], ["Rh", 8.97, -11.94, 2.95], ["Rh", 9.04, -8.93, -6.08], ["Rh", 9.04, -8.93, -2.88], ["Rh", 8.94, -8.93, 0.02], ["Rh", 8.97, -8.9, 2.96], ["Rh", 8.97, -8.91, 5.99], ["Rh", 8.91, -6.0, -8.97], ["Rh", 10.42, -4.47, -7.45], ["Rh", 8.92, -5.97, -5.93], ["Rh", 8.95, -5.94, -2.97], ["Rh", 8.93, -5.96, 0.0], ["Rh", 8.94, -5.95, 2.98], ["Rh", 8.91, -2.94, -5.92], ["Rh", 8.94, -2.97, -2.97], ["Rh", 8.93, -2.99, 0.0], ["Rh", 8.95, -2.98, 2.98], ["Rh", 8.96, -0.03, 0.03], ["Rh", 11.96, -14.86, -3.01], ["Rh", 11.93, -11.91, -5.96], ["Rh", 11.93, -11.9, -2.98], ["Rh", 11.92, -11.9, 0.0], ["Rh", 11.92, -11.91, 2.98], ["Rh", 11.95, -8.94, -5.96], ["Rh", 11.95, -8.94, -2.98], ["Rh", 11.93, -8.93, 0.01], ["Rh", 11.92, -8.93, 2.98], ["Rh", 11.92, -8.94, 5.95], ["Rh", 11.95, -5.98, -8.96], ["Rh", 11.95, -5.99, -5.91], ["Rh", 11.92, -5.96, -2.97], ["Rh", 11.91, -5.96, 0.01], ["Rh", 11.92, -5.95, 2.98], ["Rh", 11.92, -5.96, 5.96], ["Rh", 11.95, -2.94, -5.92], ["Rh", 11.91, -2.98, -2.97], ["Rh", 11.91, -2.98, 0.0], ["Rh", 11.92, -2.98, 2.98], ["Rh", 11.92, 0.0, -0.01], ["Rh", 11.92, 0.0, 2.98], ["Rh", 14.91, -14.9, -2.98], ["Rh", 14.9, -11.91, -2.98], ["Rh", 14.9, -11.91, -0.01], ["Rh", 14.86, -11.87, 2.94], ["Rh", 14.91, -8.94, -5.96], ["Rh", 14.9, -8.94, -2.98], ["Rh", 14.89, -8.94, 0.0], ["Rh", 14.9, -8.92, 2.98], ["Rh", 14.89, -8.93, 5.95], ["Rh", 14.9, -5.96, -5.96], ["Rh", 14.89, -5.97, -2.98], ["Rh", 14.88, -5.97, 0.0], ["Rh", 14.89, -5.96, 2.98], ["Rh", 14.89, -5.96, 5.96], ["Rh", 14.89, -2.98, -5.97], ["Rh", 14.87, -3.02, -3.02], ["Rh", 1.49, -4.46, -4.47], ["Rh", 14.85, -3.02, 0.03], ["Rh", 14.89, -2.98, 2.98], ["Rh", 14.85, 0.04, 0.03], ["Rh", 14.9, 0.0, 2.97]]}, "notes_on_the_results": {"doubts": ["In r²SCAN a higher range of η moves the value by over 20%."]}, "run_times": ["relaxations with the learned potential PET-MAD, and not DFT, 4 runs (212 atoms): 22 to 36 s each on 4 vCPUs (AMD EPYC, Intel Xeon).", "PBEsol relaxation, in VASP, 4 runs (212 atoms): 643 to 2,071 s each on 32 vCPUs (AMD EPYC, Intel Xeon).", "r²SCAN single point with optical matrix elements, in VASP, 6 runs (212 atoms): 1,139 to 3,824 s each on 32 vCPUs (AMD EPYC, Intel Xeon).", "PBEsol single point with optical matrix elements, in VASP, 6 runs (212 atoms): 793 to 2,732 s each on 32 vCPUs (AMD EPYC, Intel Xeon).", "LDA single point with optical matrix elements, in VASP, 6 runs (212 atoms): 850 to 2,463 s each on 32 vCPUs (AMD EPYC, Intel Xeon)."]}